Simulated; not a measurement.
{"formula": "C18H5F5", "space_group": "P-1", "property": "effective masses", "method": {"name": "r²SCAN+rVV10 without spin–orbit coupling or phonons, as the bare bands' conductivity masses, averaged over each edge's carriers at 300 K", "program": "The DFT code and BoltzTraP2 26.3.1"}, "notes": ["A carrier's mass is the harmonic mean over directions.", "The distance to the next band is the least at one k-point, among the states within 0.1 eV of the edge.", "A density-of-states mass gives the effective density of states at 300 K, and can lie under the conductivity mass where a band isn't parabolic.", "Values are capped at 50 mₑ. A heavier mass is only rough, and the interpolation's noise can make it far too light.", "Coordinates of k are in the reciprocal axes of the conventional cell.", "The remaining notes are on the crystal's structure and ground state.", "In a crystal of molecules, the gap in r²SCAN+rVV10 was typically 35 to 45% narrower than by G₀W₀ in our tests."], "values": {"electron_mass_mₑ": 11, "electron_masses_by_direction_mₑ": {"at 28° from [011]": 6.3, "at 2° from a": 8.8, "at 12° from [01−1]": "over 50"}, "electron_density_of_states_mass_mₑ": 11, "effective_density_of_conduction_states_at_300_K_per_cm3": 8.7e+20, "conduction_bottom_at": "zone-boundary point k = (0, 0.5, 0)", "distance_to_the_next_conduction_band_eV": 0.03, "hole_mass_mₑ": 25, "hole_masses_by_direction_mₑ": {"at 15° from [1−10]": 13, "at 27° from [110]": 29, "at 17° from c": "over 50"}, "hole_density_of_states_mass_mₑ": 13, "effective_density_of_valence_states_at_300_K_per_cm3": 1.2e+21, "valence_top_at": "Γ", "distance_to_the_next_valence_band_eV": 0.02}, "structure": {"cell": {"a": 7.243, "b": 7.766, "c": 12.782, "alpha": 99.65, "beta": 93.63, "gamma": 112.85}, "sites": [["C", "2i", 0.0877, 0.091, 0.2461], ["C", "2i", 0.1098, 0.2564, 0.3165], ["C", "2i", 0.135, 0.0976, 0.1424], ["C", "2i", 0.1804, 0.432, 0.2835], ["C", "2i", 0.1991, 0.5998, 0.3536], ["C", "2i", 0.2064, 0.2714, 0.1094], ["C", "2i", 0.214, 0.7465, 0.4132], ["C", "2i", 0.2298, 0.438, 0.179], ["C", "2i", 0.2336, 0.9081, 0.4781], ["C", "2i", 0.2366, 0.5337, 0.8298], ["C", "2i", 0.251, 0.0566, 0.5376], ["C", "2i", 0.2571, 0.7001, 0.898], ["C", "2i", 0.2702, 0.2186, 0.602], ["C", "2i", 0.2851, 0.3655, 0.6613], ["C", "2i", 0.3038, 0.5341, 0.7294], ["C", "2i", 0.3453, 0.8732, 0.8665], ["C", "2i", 0.3936, 0.712, 0.7005], ["C", "2i", 0.4153, 0.8796, 0.7681], ["H", "2i", 0.0341, 0.9565, 0.2723], ["H", "2i", 0.0741, 0.2524, 0.3973], ["H", "2i", 0.117, 0.9677, 0.0876], ["H", "2i", 0.243, 0.2766, 0.0288], ["H", "2i", 0.285, 0.5738, 0.1541], ["F", "2i", 0.1484, 0.3685, 0.8609], ["F", "2i", 0.1923, 0.6953, 0.9933], ["F", "2i", 0.365, 0.0344, 0.9312], ["F", "2i", 0.4618, 0.7203, 0.607], ["F", "2i", 0.5056, 0.0474, 0.741]], "relaxed_in": "r²SCAN+rVV10", "starting_structure": "a measured one from the Crystallography Open Database"}, "ground_state": {"method": "r²SCAN+rVV10", "program": "dft", "energy_above_hull_meV_per_atom": 515, "magnetic_order": "none"}, "notes_on_the_results": {"notes": ["Electrons, whose edge lies at the zone-boundary point k = (0, 0.5, 0): 6.26 mₑ at 28° from [011], 8.82 at 2° from a and 230 at 12° from [01−1], with a harmonic mean of 10.8. Their density-of-states mass, with all bands and valleys, is 10.6 mₑ. At the edge's own wavevector, the next band lies 0.11 eV higher. Among the states within 0.1 eV of the edge, that vertical distance falls to about 0.03 eV.", "Holes, whose edge lies at Γ: 13.2 mₑ at 15° from [1−10], 29.2 at 27° from [110] and 130 at 17° from c, with a harmonic mean of 25.5. Their density-of-states mass, with all bands and valleys, is 13.3 mₑ. At the edge's own wavevector, the next band lies 0.21 eV lower. Among the states within 0.1 eV of the edge, that vertical distance falls to about 0.02 eV.", "The remaining notes are on the crystal's structure and ground state.", "Its volume ends 6% smaller than in the measured structure from which it began. The calculation leaves out thermal and zero-point expansion."], "on_the_method": {"known_error": "We have no test on crystals of molecules or on bands as narrow as its electrons' and holes', whose masses depend strongly on the functional, and whose real carriers often hop as small polarons."}}, "run_times": {"this_property": ["r²SCAN+rVV10 single point with band energies, 6 runs (56 atoms, 18 k-points): from 16 s (bands at 20 k-points) to 2.0 min (bands at 320 k-points) on 16 vCPUs, summing to 4.9 min.", "BoltzTraP2, band interpolation and Boltzmann transport (56 atoms, 4 bands, 326 irreducible k-points): 4 s on 4 vCPUs (AMD EPYC).", "Together these used 78 vCPU-minutes."]}}